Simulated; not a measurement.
{"subject": "A step of wet etching: the Si–N bond of Si(CH₃)(NH₂)₂–NHSiH₃, attacked in water by F⁻, with 3 further water molecules", "context": "The cluster is a free molecule that stands for one site of SiCN, with no lattice to hold it. The etchant is met in ammonium fluoride and buffered HF. Clusters and etchants are crossed systematically, so this needn't be a workable etch, and one step's rate isn't a film's etch rate.", "cluster_smiles": "C[Si:1](N)(N)[NH:2][SiH3]", "etchant_smiles": "[F-:3]", "numbered_atoms": "1 is the centre, 2 leaves it, and 3 or an atom like it attacks. Protons on N, O, S and halogens are free to move, so the names are of the starting forms.", "total_charge": -1, "method": {"search": "A learned potential (OrbMol-v2), with a correction for the solvent that we fitted to DFT, searched at random for the complexes, intermediates and saddles, with protons passing directly or by way of the other molecules. It kept only paths on which the named etchant breaks the named bond, though a water may bind the centre too, and which leave the cluster's other bonds whole. So an attack by another of the molecules, on another bond or on a capping group may be faster. Most of that search ran on a quicker network that we taught to copy the potential, which then refined the lowest. All structures are closed shells, so no path by way of radicals, or of the solid's own electrons and holes, was searched.", "structures_and_vibrations": "B3LYP-D4 in PySCF, in a C-PCM continuum of water with SMD's radii (but at least 2 Å for metals), then converged the lowest candidates, followed each saddle downhill to both its ends by relaxations in short steps, and gave the vibrations, by differences of its forces. Its basis is def2-SVP on H to F, and def2-TZVP on heavier atoms without the main groups' f functions, with diffuse functions on N, chalcogens and halogens. Every structure, vibration and energy here is from DFT or beyond. ", "energies": "Final energies are single points by PySCF, in the def2-TZVPD basis with density fitting, in SMD's continuum of water at 25 °C, with SMD18's radii for Br and I and at least 2 Å for each metal. Elements past Kr have def2's scalar-relativistic core potentials, and there is no other relativity, no spin–orbit coupling and no counterpoise correction. The second continuum is C-PCM, with 1.2 times the van der Waals radii (1.32 Å for H, and at least 2.4 Å for metals) and no surface tensions. The values in a vacuum are on the same structures. There most ions with two or more negative charges don't bind their last electrons, which only the basis holds in. CCSD(T) is a composite estimate of its basis limit in a vacuum, with ωB97M-V's solvation energy added: Hartree–Fock in quadruple zeta, MP2's correlation extrapolated from triple and quadruple zeta (both by PySCF), and Psi4's DLPNO-CCSD(T) less its local MP2 in triple zeta, with its normal cut-offs, but for a tight one on pairs and looser ones on triples. The bases are jun-cc-pV(n+d)Z for H, B to F and Al to Cl, cc-pwCVnZ for the d block, and aug-cc-pwCVnZ less its highest diffuse shell for the heavier p block, with core potentials from Cu on. The d block's outer cores and the heavier p block's d shells are correlated, and other cores are frozen. On 14 small reactions of ours, the local approximation was 0.014 eV (0.6% of their mean size) from canonical CCSD(T) on average, and at most 0.04 eV (3%), and bound every complex a little too weakly.", "charges_and_bond_orders": "Charges, Wiberg's bond orders (both in intrinsic atomic orbitals) and frontier levels are ωB97M-V's in SMD. Atoms are numbered by their lines in that point's own structure, and angles are in degrees.", "free_energies": "A free energy adds to each method's energy the zero-point and thermal terms of a rigid rotor and harmonic oscillator, with Grimme's free-rotor entropy for soft modes, at 1 mol/L. Each state is the lowest arrangement that was found for it, with no symmetry number or entropy of conformers, so values are for one bond. Changes of conformer and of hydrogen bonds, the moves of protons away from an intermediate's centre or within the reactants' and products' complexes, and a metal's uptake of water are all taken to be fast.", "barriers_and_rates": "The barrier is the largest rise in free energy along the path, from the separate reactants, their complex, or any intermediate that is reached before that rise's top. B3LYP-D4, with estimated thermal terms, judges which minima off the path are so reached. But where such a minimum seemed deep enough to raise the barrier, and its way in lay within about 30 kJ/mol of that top, ωB97M-V at 25 °C settles it for all methods. Every method's barrier is along the path that is lowest by ωB97M-V, which needn't be its own lowest. Rates are Eyring's, with no tunnelling or recrossing. The continuum is that of pure water at 25 °C at every temperature, which is a rough stand-in for a hot or concentrated bath, and its own entropy is counted in the energy. Bringing molecules together costs a gas's entropy here, so a barrier from the separate reactants probably grows too fast with temperature, by roughly 15 kJ/mol in 100 K, and these rates give no reliable activation energy."}, "known_errors": "These calculations missed their check against measurements, in every method. On 31 measured rates of molecules in water, ωB97M-V's barriers are 13 kJ/mol (17%) off on average, which is over a hundredfold in rate. It orders 49 of 53 clearly different pairs of molecules' rates rightly, but its differences are about as far off as the measured ones are large. Against 19 etch rates of Si, Ge and their compounds, each taken as one site's barrier, it's 27 kJ/mol (30%) off, and orders only 16 of 21 clear pairs rightly, so it doesn't predict selectivities. Its 22 activation energies are 30 kJ/mol (51%) too low on average. No molecule tested an oxidation, fluoride's attack on Si, or any bond of Si or Ge but Si–O, and nothing tested HfO₂, ZrO₂, a low-k film or any III–V compound but AlN. For Si–N bonds, ωB97M-V's barriers are 38 kJ/mol (40%) too low on average against six etch rates of silicon nitride, and they wrongly make it faster than silica in dilute HF. In our own tests, three new searches in place of the one, with an earlier and less thorough way of following them up, moved 102 barriers by 4 kJ/mol (6%) on average, 13 of them by over 10, and by at most 26. Converging and vibrating the structures again in a triple-zeta basis on every atom moved 21 smaller cases' barriers by 1.2 kJ/mol (1.4%) on average, and by at most 4. The forces leave out the grid's response. Adding it, on a finer grid, moved 34 structures' free energies by 0.3 kJ/mol on average (0.4% of a typical barrier), and by at most 3.", "separate_reactants": {"about": "The zero of every level is the cluster alone at 1 mol/L, and the etchant together with its waters at 1 mol/L, each in the continuum.", "cluster": {"centre": "Si2", "centre's_charge": 1.68, "centre's_neighbours": [{"atoms": "Si2–N5", "group": "NH(Si), which leaves", "length_ang": 1.739, "bond_order": 0.75, "charge": -1.2, "hydrogen_bonds_accepted": 0}, {"atoms": "Si2–C1", "group": "CH₃", "length_ang": 1.864, "bond_order": 0.79, "charge": -0.93, "angle_from_the_leaving_atom": 107}, {"atoms": "Si2–N3", "group": "NH₂", "length_ang": 1.724, "bond_order": 0.81, "charge": -1.04, "hydrogen_bonds_accepted": 0, "angle_from_the_leaving_atom": 103}, {"atoms": "Si2–N4", "group": "NH₂", "length_ang": 1.727, "bond_order": 0.82, "charge": -1.05, "hydrogen_bonds_accepted": 0, "angle_from_the_leaving_atom": 118}], "highest_filled_eV": -9.227, "lowest_empty_eV": 0.889}, "etchant_with_its_waters": {"molecules": "F⁻ + 3 H₂O", "highest_filled_eV": -11.043, "imaginary_modes_counted_as_real_per_cm": ["44i"]}}, "mechanism": "associative: the centre takes a new group, and the bond breaks afterwards", "lowest_path_found": [{"point": "the reactants' complex", "molecules": "Si₂CH₁₁N₃ + F⁻ + 3 H₂O", "free_energy_at_25_C_kJ_per_mol": {"ωB97M-V": 25.6, "PBE0-D3(BJ)": 19.2, "r²SCAN-D4": 18.2, "LC-ωPBE-D3(BJ)": 27.2, "CCSD(T)": 26.7, "ωB97M-V in C-PCM": 33.9}, "energy_without_thermal_terms_by_ωB97M-V_kJ_per_mol": -44.7, "centre": "Si2", "centre's_charge": 1.69, "centre's_neighbours": [{"atoms": "Si2–N5", "group": "NH(Si), which leaves", "length_ang": 1.721, "bond_order": 0.8, "charge": -1.2, "hydrogen_bonds_accepted": 0}, {"atoms": "Si2–C1", "group": "CH₃", "length_ang": 1.864, "bond_order": 0.79, "charge": -0.93, "angle_from_the_leaving_atom": 107}, {"atoms": "Si2–N3", "group": "NH₂", "length_ang": 1.744, "bond_order": 0.77, "charge": -1.01, "hydrogen_bonds_accepted": 1, "angle_from_the_leaving_atom": 110}, {"atoms": "Si2–N4", "group": "NH₂", "length_ang": 1.743, "bond_order": 0.77, "charge": -1.01, "hydrogen_bonds_accepted": 1, "angle_from_the_leaving_atom": 109}], "imaginary_modes_counted_as_real_per_cm": ["18i"]}, {"point": "saddle 1", "what": "Between the two ends of its descents, Si2–F7 forms.", "unstable_mode_per_cm": "127i", "that_mode_mostly_changes": ["Si2–F7"], "free_energy_at_25_C_kJ_per_mol": {"ωB97M-V": 70.3, "PBE0-D3(BJ)": 71.1, "r²SCAN-D4": 64.9, "LC-ωPBE-D3(BJ)": 75.1, "CCSD(T)": 76.0, "ωB97M-V in C-PCM": 74.5}, "energy_without_thermal_terms_by_ωB97M-V_kJ_per_mol": -1.7, "centre": "Si2", "centre's_charge": 1.67, "centre's_neighbours": [{"atoms": "Si2–N5", "group": "NH(Si), which leaves", "length_ang": 1.742, "bond_order": 0.76, "charge": -1.18, "hydrogen_bonds_accepted": 0}, {"atoms": "Si2–C1", "group": "CH₃", "length_ang": 1.87, "bond_order": 0.8, "charge": -0.9, "angle_from_the_leaving_atom": 116}, {"atoms": "Si2–N3", "group": "NH₂", "length_ang": 1.758, "bond_order": 0.75, "charge": -0.98, "hydrogen_bonds_accepted": 1, "angle_from_the_leaving_atom": 119}, {"atoms": "Si2–N4", "group": "NH₂", "length_ang": 1.791, "bond_order": 0.69, "charge": -1.0, "hydrogen_bonds_accepted": 1, "angle_from_the_leaving_atom": 102}, {"atoms": "Si2–F7", "group": "F", "length_ang": 2.313, "bond_order": 0.17, "charge": -0.74, "hydrogen_bonds_accepted": 1, "angle_from_the_leaving_atom": 80}]}, {"point": "intermediate 1", "what": "an adduct", "molecules": "Si₂CH₁₁N₃F⁻ + 3 H₂O", "free_energy_at_25_C_kJ_per_mol": {"ωB97M-V": 57.3, "PBE0-D3(BJ)": 58.8, "r²SCAN-D4": 48.6, "LC-ωPBE-D3(BJ)": 66.6, "CCSD(T)": 59.6, "ωB97M-V in C-PCM": 56.2}, "energy_without_thermal_terms_by_ωB97M-V_kJ_per_mol": -27.9, "centre": "Si2", "centre's_charge": 1.66, "centre's_neighbours": [{"atoms": "Si2–N5", "group": "NH(Si), which leaves", "length_ang": 1.759, "bond_order": 0.73, "charge": -1.17, "hydrogen_bonds_accepted": 0}, {"atoms": "Si2–C1", "group": "CH₃", "length_ang": 1.925, "bond_order": 0.71, "charge": -0.92, "angle_from_the_leaving_atom": 98}, {"atoms": "Si2–N3", "group": "NH₂", "length_ang": 1.782, "bond_order": 0.71, "charge": -0.99, "hydrogen_bonds_accepted": 1, "angle_from_the_leaving_atom": 119}, {"atoms": "Si2–N4", "group": "NH₂", "length_ang": 1.776, "bond_order": 0.72, "charge": -0.99, "hydrogen_bonds_accepted": 1, "angle_from_the_leaving_atom": 120}, {"atoms": "Si2–F7", "group": "F", "length_ang": 1.931, "bond_order": 0.31, "charge": -0.65, "hydrogen_bonds_accepted": 1, "angle_from_the_leaving_atom": 83}]}, {"point": "saddle 2", "what": "Between the two ends of its descents, H18 moves from O8 to N5.", "unstable_mode_per_cm": "937i", "that_mode_mostly_changes": ["O8–H18", "N5–H18"], "free_energy_at_25_C_kJ_per_mol": {"ωB97M-V": 91.3, "PBE0-D3(BJ)": 84.0, "r²SCAN-D4": 73.4, "LC-ωPBE-D3(BJ)": 94.3, "CCSD(T)": 94.5, "ωB97M-V in C-PCM": 96.0}, "energy_without_thermal_terms_by_ωB97M-V_kJ_per_mol": 13.8, "centre": "Si2", "centre's_charge": 1.7, "centre's_neighbours": [{"atoms": "Si2–N5", "group": "NH₂(Si), which leaves", "length_ang": 2.013, "bond_order": 0.43, "charge": -1.04, "hydrogen_bonds_accepted": 0}, {"atoms": "Si2–C1", "group": "CH₃", "length_ang": 1.887, "bond_order": 0.76, "charge": -0.91, "angle_from_the_leaving_atom": 93}, {"atoms": "Si2–N3", "group": "NH₂", "length_ang": 1.764, "bond_order": 0.75, "charge": -1.0, "hydrogen_bonds_accepted": 1, "angle_from_the_leaving_atom": 88}, {"atoms": "Si2–N4", "group": "NH₂", "length_ang": 1.762, "bond_order": 0.75, "charge": -0.99, "hydrogen_bonds_accepted": 1, "angle_from_the_leaving_atom": 89}, {"atoms": "Si2–F7", "group": "F", "length_ang": 1.764, "bond_order": 0.45, "charge": -0.68, "hydrogen_bonds_accepted": 0, "angle_from_the_leaving_atom": 173}], "other_changing_bonds": [{"atoms": "N5–H18", "length_ang": 1.233, "bond_order": 0.5}, {"atoms": "O8–H18", "length_ang": 1.303, "bond_order": 0.36}]}, {"point": "intermediate 2", "what": "an adduct", "molecules": "Si₂CH₁₂N₃F + OH⁻ + 2 H₂O", "free_energy_at_25_C_kJ_per_mol": {"ωB97M-V": 79.6, "PBE0-D3(BJ)": 80.3, "r²SCAN-D4": 71.5, "LC-ωPBE-D3(BJ)": 85.2, "CCSD(T)": 84.0, "ωB97M-V in C-PCM": 82.3}, "energy_without_thermal_terms_by_ωB97M-V_kJ_per_mol": 2.4, "centre": "Si2", "centre's_charge": 1.71, "centre's_neighbours": [{"atoms": "Si2–N5", "group": "NH₂(Si), which leaves", "length_ang": 2.139, "bond_order": 0.34, "charge": -0.97, "hydrogen_bonds_accepted": 0}, {"atoms": "Si2–C1", "group": "CH₃", "length_ang": 1.883, "bond_order": 0.76, "charge": -0.92, "angle_from_the_leaving_atom": 89}, {"atoms": "Si2–N3", "group": "NH₂", "length_ang": 1.759, "bond_order": 0.74, "charge": -1.01, "hydrogen_bonds_accepted": 1, "angle_from_the_leaving_atom": 86}, {"atoms": "Si2–N4", "group": "NH₂", "length_ang": 1.725, "bond_order": 0.82, "charge": -1.04, "hydrogen_bonds_accepted": 0, "angle_from_the_leaving_atom": 86}, {"atoms": "Si2–F7", "group": "F", "length_ang": 1.732, "bond_order": 0.48, "charge": -0.67, "hydrogen_bonds_accepted": 0, "angle_from_the_leaving_atom": 175}]}, {"point": "saddle 3", "what": "Between the two ends of its descents, Si2–N5 breaks.", "unstable_mode_per_cm": "105i", "that_mode_mostly_changes": ["Si2–N5"], "free_energy_at_25_C_kJ_per_mol": {"ωB97M-V": 73.5, "PBE0-D3(BJ)": 75.3, "r²SCAN-D4": 66.4, "LC-ωPBE-D3(BJ)": 82.1, "CCSD(T)": 79.3, "ωB97M-V in C-PCM": 79.9}, "energy_without_thermal_terms_by_ωB97M-V_kJ_per_mol": 5.1, "note": "By ωB97M-V, with the thermal terms, it lies under a neighbouring minimum, and so is no barrier from that side.", "centre": "Si2", "centre's_charge": 1.75, "centre's_neighbours": [{"atoms": "Si2–N5", "group": "NH₂(Si), which leaves", "length_ang": 2.513, "bond_order": 0.18, "charge": -1.0, "hydrogen_bonds_accepted": 0}, {"atoms": "Si2–C1", "group": "CH₃", "length_ang": 1.867, "bond_order": 0.79, "charge": -0.92, "angle_from_the_leaving_atom": 85}, {"atoms": "Si2–N3", "group": "NH₂", "length_ang": 1.745, "bond_order": 0.75, "charge": -1.02, "hydrogen_bonds_accepted": 1, "angle_from_the_leaving_atom": 82}, {"atoms": "Si2–N4", "group": "NH₂", "length_ang": 1.719, "bond_order": 0.82, "charge": -1.04, "hydrogen_bonds_accepted": 0, "angle_from_the_leaving_atom": 82}, {"atoms": "Si2–F7", "group": "F", "length_ang": 1.683, "bond_order": 0.54, "charge": -0.64, "hydrogen_bonds_accepted": 0, "angle_from_the_leaving_atom": 175}]}, {"point": "the products' complex", "molecules": "SiCH₇N₂F + SiH₅N + OH⁻ + 2 H₂O", "free_energy_at_25_C_kJ_per_mol": {"PBE0-D3(BJ)": 53.3, "r²SCAN-D4": 47.2, "LC-ωPBE-D3(BJ)": 65.6, "CCSD(T)": 60.5, "ωB97M-V in C-PCM": 63.5}, "energy_without_thermal_terms_by_ωB97M-V_kJ_per_mol": -11.8, "centre": "Si2", "centre's_charge": 1.8, "centre's_neighbours": [{"atoms": "Si2–N5", "group": "NH₂(Si), which leaves", "length_ang": 4.197, "bond_order": 0, "charge": -1.04, "hydrogen_bonds_accepted": 1}, {"atoms": "Si2–C1", "group": "CH₃", "length_ang": 1.848, "bond_order": 0.8, "charge": -0.94}, {"atoms": "Si2–N3", "group": "NH₂", "length_ang": 1.713, "bond_order": 0.82, "charge": -1.04, "hydrogen_bonds_accepted": 1}, {"atoms": "Si2–N4", "group": "NH₂", "length_ang": 1.712, "bond_order": 0.83, "charge": -1.03, "hydrogen_bonds_accepted": 1}, {"atoms": "Si2–F7", "group": "F", "length_ang": 1.643, "bond_order": 0.59, "charge": -0.6, "hydrogen_bonds_accepted": 0}]}], "barrier": {"at_25_C_kJ_per_mol": {"ωB97M-V": 91.3, "PBE0-D3(BJ)": 84.0, "r²SCAN-D4": 73.4, "LC-ωPBE-D3(BJ)": 94.3, "CCSD(T)": 94.5, "ωB97M-V in C-PCM": 96.0}, "range_over_the_methods_kJ_per_mol": 22.6, "that_range_as_percent_of_ωB97M-V's_barrier": 25, "by_ωB97M-V_it_runs": "from the separate reactants to saddle 2", "its_parts_by_ωB97M-V_kJ_per_mol": {"energy_in_a_vacuum": -10.2, "the_continuum": 24.0, "zero_point_energy": 11.1, "thermal_enthalpy": -9.4, "minus_T_times_entropy": 75.9}, "the_same_rise_by_the_structures'_B3LYP-D4_kJ_per_mol": 101.4}, "rates": [{"celsius": 25, "barrier_by_ωB97M-V_kJ_per_mol": 91.3, "log10_of_the_rate_per_second_with_1_mol_per_L_of_etchant": {"ωB97M-V": -3.2, "PBE0-D3(BJ)": -1.9, "r²SCAN-D4": -0.1, "LC-ωPBE-D3(BJ)": -3.7, "CCSD(T)": -3.8, "ωB97M-V in C-PCM": -4.0}, "log10_of_the_dilute_rate_constant_from_the_separate_reactants_by_ωB97M-V_L_per_mol_s": -3.2}, {"celsius": 80, "barrier_by_ωB97M-V_kJ_per_mol": 104.6, "log10_of_the_rate_per_second_with_1_mol_per_L_of_etchant": {"ωB97M-V": -2.6, "PBE0-D3(BJ)": -1.5, "r²SCAN-D4": 0.0, "LC-ωPBE-D3(BJ)": -3.0, "CCSD(T)": -3.1, "ωB97M-V in C-PCM": -3.3}}], "net_reaction": {"about": "That bond's reaction with the neutral reagent, between separate molecules in the continuum with no explicit water, each at 1 mol/L but for water, which is pure. Against eight measured equilibria, ωB97M-V's net reactions are 28 kJ/mol (109%) too favourable for the four in which HF replaces a borate's OH, and 6 (47%) off on average for the rest. Against the NBS tables (Wagman et al., J. Phys. Chem. Ref. Data 11, Suppl. 2, 1982), ωB97M-V in SMD hydrates a lone HF 14 kJ/mol (43%) too weakly, and a water 4 kJ/mol (16%) too strongly, which by itself makes the side with HF too high.", "smiles": "C[Si](N)(N)N[SiH3] + F >> C[Si](N)(N)F + N[SiH3]", "free_energy_at_25_C_kJ_per_mol": {"ωB97M-V": -87.0, "PBE0-D3(BJ)": -81.7, "r²SCAN-D4": -90.6, "LC-ωPBE-D3(BJ)": -82.3, "CCSD(T)": -84.4, "ωB97M-V in C-PCM": -87.7}, "energy_without_thermal_terms_by_ωB97M-V_kJ_per_mol": -80.1}, "other_saddles_or_held_points": {"about": "These are the structures' own B3LYP-D4 energies, with no thermal terms, above the reactants' complex. None is on the paths above.", "list": [{"between": ["an adduct", "an adduct"], "is_a_saddle": true, "energy_kJ_per_mol": 54.7, "changing_bonds_ang": ["N–H 1.27", "O–H 1.25"]}, {"between": ["an adduct", "an adduct"], "is_a_saddle": true, "energy_kJ_per_mol": 77.8, "changing_bonds_ang": ["N–H 1.39", "O–H 1.15"]}, {"between": ["the reactants' complex", "an adduct"], "is_a_saddle": true, "energy_kJ_per_mol": 81.4, "changing_bonds_ang": ["Si–O 2.54"]}, {"between": ["an adduct", "a side reaction's product"], "is_a_saddle": true, "energy_kJ_per_mol": 82.7, "changing_bonds_ang": ["Si–N 2.04", "Si–F 2.52"]}, {"between": ["the products' complex", "an adduct"], "is_a_saddle": true, "energy_kJ_per_mol": 89.2, "changing_bonds_ang": ["Si–N 2.47"]}, {"between": ["an adduct", "an adduct"], "is_a_saddle": true, "energy_kJ_per_mol": 90.1, "changing_bonds_ang": ["Si–F 2.38"]}, {"between": ["an adduct", "an adduct"], "is_a_saddle": true, "energy_kJ_per_mol": 97.1, "changing_bonds_ang": ["N–H 1.25", "O–H 1.27"]}]}, "starts_in_the_search": 10070, "series": ["Si–NHSiH₃, with NH₂ or CH₃ on the centre, in which what changes is the number of CH₃ groups on the centre", "Si(CH₃)(NH₂)₂–NHSiH₃ with each etchant"], "structures_ang": {"the separate cluster": ["C -0.803 -0.212 -2.099", "Si 0.226 -0.008 -0.558", "N 0.788 1.567 -0.137", "N 1.670 -0.920 -0.812", "N -0.777 -0.439 0.795", "Si -0.579 0.009 2.448", "H -1.707 0.415 -2.049", "H -0.234 0.074 -2.998", "H -1.126 -1.260 -2.221", "H 0.125 2.284 0.151", "H 1.556 1.983 -0.659", "H 1.611 -1.806 -1.311", "H 2.357 -0.991 -0.062", "H -1.529 -1.103 0.607", "H 0.823 -0.178 2.911", "H -0.931 1.430 2.718", "H -1.470 -0.845 3.276"], "the reactants' complex": ["C 2.162 -1.874 -0.881", "Si 0.884 -0.518 -0.940", "N 1.564 1.036 -1.345", "N -0.338 -0.749 -2.161", "N 0.134 -0.459 0.609", "Si 0.421 -1.412 2.014", "F -1.901 1.615 0.893", "O -2.729 1.136 3.292", "O -2.628 0.875 -1.540", "O 0.000 3.129 -0.153", "H 1.706 -2.850 -0.645", "H 2.663 -1.963 -1.859", "H 2.936 -1.667 -0.123", "H 2.458 1.253 -0.900", "H 1.651 1.248 -2.340", "H -0.809 -1.656 -2.139", "H -0.058 -0.566 -3.126", "H -0.591 0.266 0.727", "H 0.195 -2.864 1.779", "H -0.509 -0.962 3.080", "H 1.813 -1.285 2.526", "H -2.402 1.316 2.365", "H -2.178 0.404 3.604", "H -1.839 0.335 -1.797", "H -2.415 1.167 -0.618", "H -0.730 2.613 0.274", "H 0.542 2.431 -0.598"], "saddle 1": ["C -1.166 -0.409 -1.667", "Si 0.002 0.078 -0.289", "N -0.565 -0.157 1.358", "N 1.136 -1.308 -0.314", "N 1.054 1.424 -0.633", "Si 2.757 1.419 -0.843", "F -1.504 1.819 -0.067", "O -0.401 -3.606 0.203", "O -0.750 3.525 1.671", "O -2.525 -2.101 1.410", "H -2.067 -0.895 -1.259", "H -1.490 0.460 -2.255", "H -0.680 -1.129 -2.346", "H -0.960 0.672 1.796", "H 0.121 -0.574 1.989", "H 1.873 -1.321 0.393", "H 1.571 -1.511 -1.215", "H 0.590 2.329 -0.678", "H 3.196 2.819 -1.083", "H 3.500 0.907 0.343", "H 3.210 0.595 -1.998", "H 0.166 -2.805 0.011", "H -1.203 -3.219 0.613", "H -1.043 2.849 0.982", "H 0.200 3.368 1.775", "H -3.172 -1.879 0.723", "H -1.855 -1.349 1.382"], "intermediate 1": ["C -1.137 -0.844 -1.895", "Si -0.674 -0.102 -0.180", "N 0.303 1.231 -0.848", "N 0.194 -1.537 0.406", "N -2.307 0.224 0.384", "Si -2.776 0.927 1.877", "F -0.175 0.641 1.531", "O 2.775 0.615 -1.853", "O 2.431 0.630 2.147", "O 2.949 -1.318 0.140", "H -1.784 -1.733 -1.796", "H -0.239 -1.155 -2.457", "H -1.678 -0.115 -2.525", "H 0.471 2.011 -0.214", "H -0.081 1.607 -1.715", "H 0.190 -1.672 1.416", "H -0.086 -2.410 -0.039", "H -3.061 -0.030 -0.252", "H -2.416 0.145 3.091", "H -2.312 2.324 2.097", "H -4.270 0.992 1.866", "H 2.616 0.249 -2.736", "H 1.854 0.822 -1.485", "H 2.754 -0.036 1.502", "H 1.464 0.671 1.955", "H 1.953 -1.443 0.197", "H 3.043 -0.694 -0.614"], "saddle 2": ["C 2.588 -0.037 0.828", "Si 1.034 -0.532 -0.121", "N 0.835 0.064 -1.769", "N -0.183 -1.556 0.637", "N 0.005 1.076 0.515", "Si 0.002 1.564 2.204", "F 1.761 -2.001 -0.774", "O -2.430 0.898 -0.170", "O -1.965 -2.594 -1.304", "O -1.885 -0.089 -2.573", "H 2.828 1.027 0.675", "H 2.452 -0.185 1.913", "H 3.463 -0.632 0.524", "H 0.846 1.071 -1.919", "H 1.450 -0.374 -2.453", "H 0.155 -2.471 0.932", "H -0.776 -1.172 1.369", "H -1.176 0.984 0.172", "H 1.272 2.220 2.594", "H -0.215 0.369 3.054", "H -1.105 2.524 2.450", "H -2.778 1.800 -0.136", "H 0.343 1.876 -0.031", "H -1.347 -2.252 -0.603", "H -2.061 -1.805 -1.883", "H -2.207 0.333 -1.720", "H -0.905 -0.105 -2.410"], "intermediate 2": ["C 0.657 -2.315 1.477", "Si 0.067 -1.528 -0.129", "N 1.266 -1.335 -1.401", "N -1.499 -0.815 -0.232", "N 0.726 0.373 0.596", "Si 0.238 0.926 2.212", "F -0.516 -2.999 -0.833", "O 0.282 0.662 -3.206", "O -2.319 2.341 0.098", "O -0.110 2.353 -1.216", "H -0.025 -2.083 2.313", "H 1.660 -1.959 1.761", "H 0.702 -3.412 1.388", "H 0.600 -0.103 -2.663", "H 2.134 -0.842 -1.197", "H -2.246 -1.323 -0.695", "H -1.718 0.172 -0.130", "H 1.751 0.342 0.568", "H 1.202 0.383 3.195", "H 0.269 2.408 2.264", "H -1.125 0.451 2.523", "H 0.137 1.370 -2.505", "H 1.490 -2.192 -1.905", "H -1.450 2.402 -0.445", "H -3.029 2.448 -0.550", "H 0.453 1.103 -0.119", "H 0.404 3.171 -1.170"], "saddle 3": ["C 1.257 -2.276 1.128", "Si 0.293 -1.672 -0.352", "N 1.222 -1.076 -1.703", "N -1.323 -1.137 -0.109", "N 0.812 0.618 0.545", "Si 0.483 0.987 2.222", "F -0.127 -3.140 -1.061", "O -0.406 0.825 -3.134", "O -2.988 1.922 0.359", "O -0.863 2.348 -1.033", "H 0.675 -2.171 2.057", "H 2.200 -1.724 1.257", "H 1.502 -3.344 1.005", "H 0.136 0.119 -2.706", "H 2.000 -0.445 -1.524", "H -1.572 -0.165 0.041", "H -2.052 -1.615 -0.633", "H 1.805 0.727 0.322", "H 1.409 0.219 3.085", "H 0.648 2.433 2.538", "H -0.919 0.614 2.524", "H -0.591 1.459 -2.371", "H 1.533 -1.802 -2.349", "H -2.685 1.640 1.233", "H -2.132 2.121 -0.173", "H 0.279 1.257 -0.089", "H -0.597 3.277 -1.079"], "the products' complex": ["C 0.357 -2.715 1.280", "Si -0.030 -2.107 -0.422", "N 0.987 -0.920 -1.124", "N -1.640 -1.527 -0.468", "N 1.408 1.760 0.347", "Si 1.369 1.537 2.056", "F 0.175 -3.397 -1.419", "O -0.540 0.793 -2.954", "O -2.210 1.169 0.625", "O -0.946 2.653 -1.129", "H -0.381 -3.465 1.611", "H 0.343 -1.879 1.997", "H 1.357 -3.176 1.309", "H -0.016 0.143 -2.436", "H 1.163 -0.054 -0.590", "H -2.357 -2.054 0.030", "H -2.011 -1.198 -1.360", "H 2.265 2.156 -0.040", "H 2.705 1.043 2.480", "H 1.066 2.760 2.858", "H 0.342 0.527 2.407", "H -0.722 1.536 -2.291", "H 1.865 -1.248 -1.527", "H -1.965 0.264 0.341", "H -1.751 1.773 -0.050", "H 0.590 2.180 -0.128", "H -1.421 3.450 -1.403"]}, "run_times": ["search by a learned potential (OrbMol-v2) plus a model of solvation (27 atoms): 876 s on 32 vCPUs (AMD EPYC).", "convergence of saddles, with the descents to their ends, by B3LYP-D4 in C-PCM water, in PySCF, 9 runs (27 atoms): 257 to 814 s each on 8 vCPUs (AMD EPYC, Intel Xeon).", "relaxation of the lowest candidates by B3LYP-D4 in C-PCM water, in PySCF, 5 runs (27 atoms): 175 to 1,745 s each on 8 vCPUs (AMD EPYC, Intel Xeon).", "vibrations by B3LYP-D4 in C-PCM water, in PySCF, 8 runs (17 to 27 atoms): 150 to 1,132 s each on 16 vCPUs (AMD EPYC).", "search by a learned potential (OrbMol-v2) plus a model of solvation, 3 runs (10 to 17 atoms): 130 to 203 s each on 16 vCPUs (AMD EPYC, Intel Xeon).", "relaxation of the lowest candidates by B3LYP-D4 in C-PCM water, in PySCF, 5 runs (2 to 17 atoms): 12 to 327 s each on 4 vCPUs (AMD EPYC, Intel Xeon).", "vibrations by B3LYP-D4 in C-PCM water, in PySCF, 4 runs (2 to 12 atoms): 7 to 196 s each on 4 vCPUs (AMD EPYC, Intel Xeon).", "search by a learned potential (OrbMol-v2) plus a model of solvation, 2 runs (2 to 7 atoms): 11 to 22 s each on 4 vCPUs (AMD EPYC).", "def2-TZVPD single points in PySCF, in four functionals in SMD water, and in ωB97M-V also in C-PCM and a vacuum, 12 runs (2 to 27 atoms): 11 to 868 s each on 4 vCPUs (AMD EPYC, Intel Xeon)."]}